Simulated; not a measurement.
{"formula": "PbSe2O5", "space_group": "P2_1/c", "property": "effective masses", "method": {"name": "r²SCAN without spin–orbit coupling or phonons, as the bare bands' conductivity masses, averaged over each edge's carriers at 300 K", "program": "The DFT code and BoltzTraP2 26.3.1", "known_error": "Without spin–orbit coupling, masses in compounds of Tl, Pb, Bi, Po or At can be far off, and in our tests on two lead chalcogenides were about four times the measured ones or more."}, "notes": ["A carrier's mass is the harmonic mean over directions.", "The distance to the next band is the least at one k-point, among the states within 0.1 eV of the edge.", "Spin–orbit coupling on its heavy atoms can change the masses markedly.", "Coordinates of k are in the reciprocal axes of the conventional cell.", "The remaining notes are on the crystal's structure and ground state.", "The gap in r²SCAN is typically 20 to 30% too narrow, by our tests.", "With spin–orbit coupling a gap in r²SCAN is usually too narrow, so it needn't be nearer the real one than the gap without."], "caution": "The crystal's structure or ground state is in some doubt; see the notes after the results.", "structure": {"cell": {"a": 4.594, "b": 9.542, "c": 12.576, "beta": 110.76}, "sites": [["Pb", "4e", 0.0373, 0.0422, 0.3467], ["Se", "4e", 0.3602, 0.6459, 0.5819], ["Se", "4e", 0.4048, 0.248, 0.6121], ["O", "4e", 0.2135, 0.7243, 0.8498], ["O", "4e", 0.2552, 0.0899, 0.556], ["O", "4e", 0.32, 0.16, 0.9751], ["O", "4e", 0.3846, 0.6928, 0.1359], ["O", "4e", 0.4549, 0.0448, 0.8071]], "relaxed_in": "r²SCAN", "starting_structure": "a measured one from the Crystallography Open Database"}, "values": {"electron_mass_mₑ": 2.6, "electron_masses_by_direction_mₑ": {"at 2° from a": 1.3, "at 2° from the normal to the ab plane": 3.9, "along b": 8.2}, "electron_density_of_states_mass_mₑ": 4.0, "effective_density_of_conduction_states_at_300_K_per_cm3": 2e+20, "conduction_bottom_at": "near k = (0.45, 0, −0.89)", "distance_to_the_next_conduction_band_eV": 0.0, "hole_mass_mₑ": 1.9, "hole_masses_by_direction_mₑ": {"along a": 1.0, "along b": 2.8, "normal to the ab plane": 3.7}, "hole_density_of_states_mass_mₑ": 3.2, "effective_density_of_valence_states_at_300_K_per_cm3": 1.4e+20, "valence_top_at": "near k = (0.42, 0, −0.41)", "distance_to_the_next_valence_band_eV": 0.0}, "ground_state": {"method": "r²SCAN", "program": "dft", "energy_above_hull_meV_per_atom": 0, "magnetic_order": "none"}, "notes_on_the_results": {"notes": ["The remaining notes are on the crystal's structure and ground state.", "The ground state's band edges weren't searched for again with spin–orbit coupling, so its gap with that may be too wide."]}, "run_times": {"this_property": ["r²SCAN single point with band energies, 6 runs (32 atoms, 20 k-points): from 17 s (bands at 40 k-points) to 70 s (bands at 320 k-points) on 16 vCPUs (AMD EPYC), summing to 4.3 min.", "r²SCAN single point with band energies (32 atoms, 20 k-points, bands at 2 k-points): 17 s on 4 vCPUs (AMD EPYC).", "BoltzTraP2, band interpolation and Boltzmann transport (32 atoms, 8 bands, 595 irreducible k-points): 16 s on 4 vCPUs (Intel Xeon).", "Together these used 71 vCPU-minutes."]}}